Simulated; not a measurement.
{"fragment": "NCCN", "formula": "C2N2", "face": "Mo(321)", "about": "Part of a survey of atoms and small clusters of C, B, Si and P, some with N or O, which a precursor or co-reactant might leave in the thermal atomic layer deposition of Mo on itself. The slab was cut from the crystal at rev-vdW-DF2's lattice (a = 3.149 Å), and is 8.2 Å thick, with its lowest 45% of atoms held. It has narrow (110) terraces, between close-packed steps. In rev-vdW-DF2's tests of this slab with Cl, CO and an adatom, a finer k-mesh than the energies' moved an energy of adsorption by up to 0.02 eV (0.9%), a wider cell (where the site was the same) by 0.010 eV (0.5%), and more held layers by 0.007 eV (0.4%), where the percentages are of those energies' mean size.", "method": "Plane-wave PAW DFT. rev-vdW-DF2 made the structures and vibrations, from starts that learned potentials proposed, and r²SCAN+rVV10, optB88-vdW and RPBE are single points on those structures. optB88-vdW is close kin to rev-vdW-DF2, so their agreement shows little, and RPBE has no dispersion, so it binds large fragments too weakly. A star marks what is adsorbed. Each fragment is alone in its cell on a clean face, where a film that grows is crowded and rough. Energies are electronic, with no zero-point energy unless they say so. The slab is Mo66, with its lowest 30 atoms held, in a cell of 1.11 nm² by 22.5 Å, with a dipole correction. Its k-mesh is 2×2 shifted for structures and 3×3 for energies, which are extrapolated from a Gaussian smearing of 0.2 eV. Each energy had a search for lower electronic states. rev-vdW-DF2's also tested for a magnet, and the other methods have spin only where it found one. Free molecules and solids were relaxed in rev-vdW-DF2 too, in cells and meshes of their own, and each method has one cutoff for them and the slab. Atoms count as bonded within 1.22 times the sum of their covalent radii plus 0.1 Å, and hollows of different stacking aren't told apart. Wavenumbers are with the slab held still, so by the reduced mass the stretch of a bond to one of its atoms is too low, by up to about half where that atom is much the lighter.", "search": "The learned potential PET-MAD relaxed 112 starts, which were made by docking it at random sites. It then tried 64 changes to the lowest. Another learned potential relaxed 144 more starts. DFT relaxed 5 of the proposed structures.", "known_errors": ["Against 9 binding energies of H, O and small molecules on Ru, Rh and Ir, derived from measurements, the mean absolute error was 0.33 eV (29% of the mean size) in rev-vdW-DF2, 0.49 (43%) in r²SCAN+rVV10, 0.33 (29%) in optB88-vdW and 0.29 (25%) in RPBE. In rev-vdW-DF2, all of them were too strong. RPBE's error is mostly that of NH₃ and two alkanes, which it binds too weakly or not at all. In rev-vdW-DF2, 7 differences between them of over 0.2 eV (0.61 on average) were 25% off, and 100% had the right sign. So rev-vdW-DF2 missed our pass mark (0.2 eV and 25%, with differences under 50% off and 85% right in sign). Trends between faces are barely tested. No measured case had a halogen, a precursor or a large ligand, or was on Mo or a compound.", "No measured case had B, Si, P, a bare cluster or a C–C scission, and the error in an energy of formation grows with each atom.", "A random 75 early fragments were searched again, about three times as hard and from another seed. In rev-vdW-DF2 that found a state over 0.1 eV lower (3% of a mean formation energy) in 6 of them, by at most 0.8 eV. The larger ones among them had had about 50 to 65 starts on PET-MAD, where later ones have 112."], "first_starts_that_became_something_else_on_PET-MAD": {"cyclo[CCNN]*": 1, "2 CN*": 1}, "formation_energy_eV": {"reaction": "2 NH3(g) + 2 CH4(g) → NCCN* + 7 H2(g)", "rev-vdW-DF2": 2.03, "r²SCAN+rVV10": 2.46, "optB88-vdW": 2.08, "RPBE": 3.6, "range": "1.57 eV, 62% of their mean size (0.43 eV without RPBE)", "signs": "agree"}, "in_rev-vdW-DF2": {"bonded": "N to 3 Mo (×2); C to 2 Mo; C to 3 Mo", "bonds_to_the_slab_Å": {"N1–Mo(s)": [2.07, 2.17, 2.2], "C2–Mo(s)": [2.07, 2.3], "C3–Mo(s)": [2.31, 2.31, 2.52], "N4–Mo(s)": [2.07, 2.12, 2.17]}, "own_bonds_Å": {"N1–C2": 1.36, "C2–C3": 1.54, "C3–N4": 1.38}, "bader_charge_e": -2.5, "bader_charges_e": {"N1": -1.23, "C2": -0.0, "C3": -0.05, "N4": -1.22}, "work_function_eV": {"clean": 4.45, "with_it": 4.58}, "d_band_centre_of_the_bonded_atoms_when_clean_eV": -0.2, "largest_move_of_a_slab_atom_Å": 0.19, "wavenumbers_cm-1": "229 347 388 408 428 461 512 541 650 732 1072 1106", "poses_and_their_eV_above_it_on_the_structures_mesh": [["N to 3 Mo (×2); C to 2 Mo; C to 3 Mo", 0.0], ["N to 3 Mo; C to 4 Mo; C to 3 Mo; N to 4 Mo", 0.1], ["N to 3 Mo (×2); C to 3 Mo (×2)", 0.26], ["N to 3 Mo (×2); C to 3 Mo (×2)", 0.37], ["N to 3 Mo (×2); C to 3 Mo (×2)", 0.41]], "structure_Å": "N1 0.00 0.00 0.34; C2 -1.25 -0.43 0.68; C3 -2.37 0.63 0.69; N4 -1.85 1.85 0.31; Mo(s) -0.82 -0.76 -1.56; Mo(s) 0.06 1.84 -0.61; Mo(s) 1.96 -0.14 -0.59; Mo(s) -2.90 -1.53 0.08; Mo(s) -2.84 1.18 -1.50; Mo(s) -4.80 0.36 0.09; Mo(s) -1.94 3.68 -0.65"}, "run_times": ["a search for a fragment's poses with the learned potential PET-MAD (70 atoms): 385 s on 16 vCPUs (Intel Xeon).", "relaxations with a learned potential, and not DFT (70 atoms): 15 s on one shared H100.", "rev-vdW-DF2 relaxation of a slab, 6 runs (66 to 70 atoms): 29 to 146 s each on 16 vCPUs (AMD EPYC, Intel Xeon).", "rev-vdW-DF2 single point on a slab, with a search for lower electronic states, 4 runs (66 to 70 atoms): 15 to 948 s each on 16 vCPUs (AMD EPYC, Intel Xeon).", "r²SCAN+rVV10 single point on a slab, with a search for lower electronic states, 2 runs (66 to 70 atoms): 109 to 318 s each on 16 vCPUs (AMD EPYC, Intel Xeon).", "optB88-vdW single point on a slab, with a search for lower electronic states, 2 runs (66 to 70 atoms): 31 to 88 s each on 16 vCPUs (AMD EPYC, Intel Xeon).", "RPBE single point on a slab, with a search for lower electronic states, 2 runs (66 to 70 atoms): 29 to 48 s each on 16 vCPUs (AMD EPYC).", "rev-vdW-DF2 force constants of an adsorbate by finite differences in the DFT code (70 atoms): 1,027 s on 16 vCPUs (Intel Xeon)."]}